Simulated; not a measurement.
{"guest": "P", "face": "Rh(110)", "about": "P in place of Rh, from the face inwards. That bears on whether it gathers at the face of a growing film of Rh, or is buried in it.", "method": "Plane-wave PAW DFT in VASP 6.6.1, with its usual datasets at 450 eV. rev-vdW-DF2 made the structures, from the proposals of the learned potential PET-MAD. RPBE, BEEF-vdW and r²SCAN+rVV10 are single points on those, with all lengths scaled to each one's own lattice. The face is an ideal one, in a small cell with no other defect, and energies are electronic unless they say otherwise. The slab is Rh48, 9.3 Å thick with its lowest 12 atoms held, in a cell of 0.61 nm² by 22.9 Å. Its k-mesh is 3×3 for structures and 4×4 shifted for energies, which are extrapolated from a Gaussian smearing of 0.2 eV, and have a dipole correction. The slab's runs have no spin, and each state was tested for a magnet from one start in rev-vdW-DF2. Against rev-vdW-DF2's, lengths are +1.2% in RPBE, +1.2% in BEEF-vdW, -0.3% in r²SCAN+rVV10. The guest is counted from PH3 less 3/2 H2, in the gas, and the atom that it replaces from solid Rh.", "search": "One Rh atom was replaced in each of 4 of its planes. At each site, PET-MAD relaxed 32 starts up to 1.5 Å off the site, and DFT the lowest one or two that stayed within 2.4 Å of it and left the other atoms on theirs. Any structure in which whole planes of the film had slid was set aside, even if lower, since these values are for the unfaulted film. The guest may be lower between the atoms, on top of the face, or where a neighbour has filled the site, none of which is sought here, and nor is any barrier.", "known_errors": ["Our check against measurements, mostly quoted ones, had only lone atoms in pure metals, with no halogen and only two on a lattice site. It added the interstitials' zero-point energies. For the deepest H's energy against the enthalpy of solution in the bulk, in 14 cases (H), rev-vdW-DF2 was off by a mean 0.11 eV (24% of their mean size), and by 21% in the changes between them, which met our mark. The first figure is 42% in RPBE, 52% in BEEF-vdW and 23% in r²SCAN+rVV10. For the face's state against the deepest, beside the enthalpy of segregation, in 15 cases (C, S, Si and H), rev-vdW-DF2 was off by a mean 0.29 eV (23% of their mean size), and by 56% in the changes between them, which missed our mark. The first figure is 25% in RPBE, 25% in BEEF-vdW and 30% in r²SCAN+rVV10. Those on a lattice site were off by 0.70 eV (50%) and 0.75 eV (79%), against measurements that we had marked beforehand as weak.", "In random samples, the differences between a case's states and tops moved by a mean 0.01 eV (1% of their mean size) and at most 0.10 eV, in 174 cases, with two more k-points each way in rev-vdW-DF2. Lone atoms' formation energies then moved by a mean 0.01 eV (1% of their mean size) and at most 0.14 eV, in 171 cases. The Bader charges' grid wasn't tested.", "Our DFT code, a second code with its own datasets, differed on the energies between states and tops by a mean 0.02 eV (1% of their mean size) and at most 0.14 eV, in 122 cases, and in r²SCAN+rVV10 by a mean 0.02 eV (1% of their mean size) and at most 0.15 eV, in 122 cases. It didn't repeat the formation energies.", "On lattice sites, a larger slab moved those differences in rev-vdW-DF2 by a mean 0.11 eV (13% of their mean size) and at most 0.53 eV, in 18 cases, and the formation energies by a mean 0.09 eV (5% of their mean size) and at most 0.59 eV, in 20 cases.", "Between the atoms, a larger slab moved those differences in rev-vdW-DF2 by a mean 0.08 eV (4% of their mean size) and at most 0.37 eV, in 9 cases, and the formation energies by a mean 0.05 eV (4% of their mean size) and at most 0.20 eV, in 9 cases.", "With three times the starts, on the same potential, 1 of 119 states and 1 of 15 tops were new or over 0.05 eV lower."], "sites": [{"site_under_the_outermost_atoms_Å": 0.0, "the_guest_lies": "in the site", "formation_energy_eV": {"rev-vdW-DF2": -2.5, "RPBE": -1.93, "BEEF-vdW": -2.23, "r²SCAN+rVV10": -2.54, "range": "0.61 eV, 27% of their mean size", "signs": "agree"}, "energy_over_that_at_5.2_Å_eV": {"rev-vdW-DF2": -1.92, "RPBE": -1.81, "BEEF-vdW": -1.76, "r²SCAN+rVV10": -2.05, "range": "0.29 eV, 15% of their mean size", "signs": "agree"}, "in_rev-vdW-DF2": {"move_off_the_site_Å": 0.28, "height_over_the_clean_face's_outermost_atoms_Å": -0.28, "nearest_neighbours_Å": {"Rh": [2.34, 2.47, 2.47, 2.47, 2.47, 2.7, 2.7]}, "bader_charge_e": -0.02, "largest_move_of_a_film_atom_Å": 0.04, "it_and_its_neighbours_Å": "P 0.00 0.00 -0.28; Rh 0.00 0.00 -2.63; Rh 1.33 1.88 -1.17; Rh -2.22 0.62 -1.18; Rh -1.33 -1.89 -1.17; Rh 2.22 -0.62 -1.18; Rh -0.90 2.52 0.04; Rh 0.90 -2.53 0.04"}}, {"site_under_the_outermost_atoms_Å": 1.2, "the_guest_lies": "beside or over the vacancy, rather than in it", "formation_energy_eV": {"rev-vdW-DF2": -1.83, "RPBE": -1.42, "BEEF-vdW": -1.6, "r²SCAN+rVV10": -1.97, "range": "0.55 eV, 32% of their mean size", "signs": "agree"}, "energy_over_that_at_5.2_Å_eV": {"rev-vdW-DF2": -1.26, "RPBE": -1.31, "BEEF-vdW": -1.14, "r²SCAN+rVV10": -1.49, "range": "0.35 eV, 27% of their mean size", "signs": "agree"}, "in_rev-vdW-DF2": {"move_off_the_site_Å": 1.53, "height_over_the_clean_face's_outermost_atoms_Å": 0.33, "nearest_neighbours_Å": {"Rh": [2.27, 2.27, 2.28, 2.28]}, "bader_charge_e": 0.17, "largest_move_of_a_film_atom_Å": 0.1, "it_and_its_neighbours_Å": "P 0.00 0.00 0.33; Rh 1.26 1.86 0.00; Rh -1.26 -1.86 0.00; Rh 2.15 -0.66 0.00; Rh -2.15 0.66 0.00"}}, {"site_under_the_outermost_atoms_Å": 4.0, "the_guest_lies": "in the site", "formation_energy_eV": {"rev-vdW-DF2": -0.6, "RPBE": -0.14, "BEEF-vdW": -0.48, "r²SCAN+rVV10": -0.51, "range": "0.46 eV, 106% of their mean size", "signs": "agree"}, "energy_over_that_at_5.2_Å_eV": {"rev-vdW-DF2": -0.02, "RPBE": -0.02, "BEEF-vdW": -0.02, "r²SCAN+rVV10": -0.02, "range": "0.00 eV, of values near zero", "signs": "too near zero to tell"}, "in_rev-vdW-DF2": {"move_off_the_site_Å": 0.22, "height_over_the_clean_face's_outermost_atoms_Å": -4.15, "nearest_neighbours_Å": {"Rh": [2.47, 2.5, 2.5, 2.58, 2.58, 2.59, 2.75, 2.75, 2.79, 2.85, 2.85, 2.88]}, "bader_charge_e": 0.04, "largest_move_of_a_film_atom_Å": 0.07, "it_and_its_neighbours_Å": "P 0.00 0.00 -4.15; Rh 0.04 -0.09 -6.62; Rh 1.37 1.79 -5.22; Rh -2.20 0.53 -5.22; Rh -0.86 2.43 -3.94; Rh -1.29 -1.97 -5.21; Rh 2.25 -0.72 -5.21; Rh -2.20 0.53 -2.58; Rh 1.38 1.79 -2.58; Rh 0.93 -2.62 -3.94; Rh -1.30 -1.99 -2.58; Rh 2.27 -0.73 -2.58; Rh 0.04 -0.10 -1.28"}}, {"site_under_the_outermost_atoms_Å": 5.2, "the_guest_lies": "in the site", "formation_energy_eV": {"rev-vdW-DF2": -0.58, "RPBE": -0.12, "BEEF-vdW": -0.46, "r²SCAN+rVV10": -0.49, "range": "0.46 eV, 112% of their mean size", "signs": "agree"}, "in_rev-vdW-DF2": {"move_off_the_site_Å": 0.21, "height_over_the_clean_face's_outermost_atoms_Å": -5.02, "nearest_neighbours_Å": {"Rh": [2.44, 2.52, 2.52, 2.54, 2.55, 2.65, 2.71, 2.81, 2.82, 2.84, 2.85, 2.9]}, "bader_charge_e": 0.03, "largest_move_of_a_film_atom_Å": 0.04, "it_and_its_neighbours_Å": "P 0.00 0.00 -5.02; Rh 0.01 -0.03 -2.58; Rh 1.34 1.86 -3.98; Rh -2.22 0.60 -3.97; Rh -1.32 -1.91 -3.98; Rh 2.23 -0.66 -3.97; Rh -0.88 2.49 -5.24; Rh 0.90 -2.55 -5.24; Rh 1.35 1.86 -6.64; Rh -2.23 0.60 -6.64; Rh -1.33 -1.92 -6.64; Rh 2.25 -0.66 -6.64; Rh 0.01 -0.03 -7.92"}}], "run_times": ["rev-vdW-DF2 single points on a crystal at several volumes in VASP (1 atoms): 361 s on 16 vCPUs (AMD EPYC).", "RPBE single points on a crystal at several volumes in VASP (1 atoms): 28 s on 16 vCPUs (Intel Xeon).", "BEEF-vdW single points on a crystal at several volumes in VASP (1 atoms): 242 s on 16 vCPUs (Intel Xeon).", "r²SCAN+rVV10 single points on a crystal at several volumes in VASP (1 atoms): 82 s on 16 vCPUs (AMD EPYC).", "a search with the learned potential PET-MAD, 5 runs (48 atoms): 65 to 79 s each on 16 vCPUs (AMD EPYC).", "rev-vdW-DF2 relaxation of a slab in VASP, with the learned potential PET-MAD choosing the steps, 6 runs (48 atoms): 722 to 1,510 s each on 16 vCPUs (AMD EPYC, Intel Xeon).", "rev-vdW-DF2 single point on a slab in VASP, with Bader's charges by critic2, 5 runs (48 atoms): 613 to 749 s each on 16 vCPUs (AMD EPYC, Intel Xeon).", "RPBE, BEEF-vdW and r²SCAN+rVV10 single points on a slab in VASP, 5 runs (48 atoms): 1,880 to 4,318 s each on 16 vCPUs (AMD EPYC, Intel Xeon).", "rev-vdW-DF2 test for spin in VASP, 5 runs (48 atoms): 6,091 to 9,496 s each on 16 vCPUs (AMD EPYC, Intel Xeon).", "rev-vdW-DF2 relaxation of a molecule, and its single points in four functionals, in VASP, 2 runs (2 to 4 atoms): 132 to 197 s each on 16 vCPUs (AMD EPYC)."]}